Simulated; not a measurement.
{"formula": "Rb2AgAs3Se6", "space_group": "P2_1/c", "property": "point defect", "of": {"defect": "Se vacancy", "site": ["Se", "4e", 0.2531, 0.5832, 0.9567]}, "method": {"name": "r²SCAN+rVV10 supercell at one k-point, searched from several starting structures in PBEsol, corrected for its size, and set against HSE06's band edges", "program": "VASP 6.6.1, with our DFT code for the band edges and the permittivity, and pydefect 0.10.1 for the correction", "known_error": "Seven anion vacancies' levels were 0.6 eV from measured ones on average; formation energies were 0.5 eV off for Schottky and Frenkel pairs, nearly all in halides, and a like calculation of neutral oxygen vacancies was 0.8 eV off."}, "notes": ["The remaining notes are on the crystal's structure and ground state.", "r²SCAN+rVV10 puts Cu's and Ag's filled d levels too high, so such a compound's gap is typically 0.6 to 1.1 eV too narrow, and can close."], "caution": "Some of these results are doubtful; see the notes after them.", "structure": {"cell": {"a": 12.712, "b": 7.702, "c": 18.233, "beta": 128.44}, "sites": [["Rb", "4e", 0.0799, 0.1105, 0.2328], ["Rb", "4e", 0.2763, 0.6299, 0.6104], ["Ag", "4e", 0.0285, 0.0057, 0.425], ["As", "4e", 0.2811, 0.0905, 0.6541], ["As", "4e", 0.3399, 0.5442, 0.3684], ["As", "4e", 0.3898, 0.1613, 0.5065], ["Se", "4e", 0.0858, 0.2358, 0.0505], ["Se", "4e", 0.1578, 0.6783, 0.231], ["Se", "4e", 0.2241, 0.1051, 0.9182], ["Se", "4e", 0.2531, 0.5832, 0.9567], ["Se", "4e", 0.3855, 0.2113, 0.8086], ["Se", "4e", 0.4567, 0.2354, 0.6606]], "relaxed_in": "r²SCAN+rVV10", "starting_structure": "a measured one from the Crystallography Open Database"}, "values": {"host_band_gap_eV": 2.14, "stable_charges": [2, 0], "further_charges_may_be_stable": true, "transition_levels": [{"charges": "+2/0", "above_valence_band_eV": 0.24, "below_conduction_band_eV": 1.9}], "formation_energy_with_fermi_level_at_valence_band_top_eV": {"+2": 0.24, "+1": 0.58, "0": 0.72}, "formation_energy_with_fermi_level_in_mid_gap_eV": 0.72, "growth_for_these_energies": {"favours_the_defect": "most", "chemical_potentials_from_elements_at_0_K_eV": {"Se": -0.36}, "in_equilibrium_with": ["elemental As", "solid RbAg₃Se₂ from the Materials Project", "solid Rb₃AsSe₄ from the Materials Project"]}, "opposite_growth": {"chemical_potentials_from_elements_at_0_K_eV": {"Se": 0.0}, "in_equilibrium_with": ["solid AgSe₂ (structure by analogy)", "solid RbAs₃Se₅ (structure by analogy)", "solid Rb₃AsSe₁₆ from the Materials Project"], "adds_to_formation_energy_eV": 0.35}, "capture_of_a_carrier": {"charge_before": 2, "captures": "electron", "zero_phonon_line_eV": 1.8, "relaxation_energy_eV": 0.5, "mean_phonon_energy_meV": 15, "huang_rhys_factor": 32.4, "classical_barrier_to_nonradiative_capture_eV": 0.85, "emission_peak_if_radiative_eV": 1.3, "emission_width_at_300_K_eV": 0.38}}, "ground_state": {"method": "r²SCAN+rVV10", "program": "our DFT code", "energy_above_hull_meV_per_atom": 0, "magnetic_order": "none"}, "notes_on_the_results": {"notes": ["Charges from +2 to 0 were calculated, in a supercell of 96 atoms whose images lie 14.9 Å apart. There, at one mean-value k-point, away from Γ, VASP relaxed nine defect structures with PBEsol, and then, with r²SCAN+rVV10, the best at each charge that the defect held. A relaxation stops, often at its first step in the second functional, once it is predicted to gain under 4 meV more in the first or 8 meV in the second, and that gain is counted. One that runs out of steps may have up to 50 meV left. The size correction (after Kumagai and Oba) uses a static permittivity of 8.1 to 10.9 by axis. Of three sites it is on the one that is lowest at a charge of +2, by 0.29 and 0.47 eV in PBEsol. Its other charges were started only there, and on another site its levels may differ. Of the six sites that Se has, only three were calculated.", "Aligned by the mean electrostatic potential, HSE06's valence-band top lies 0.30 eV below r²SCAN+rVV10's, and its conduction-band bottom 0.27 eV above r²SCAN+rVV10's, whose gap is 1.57 eV with the supercell's settings. Unless it is said below, a deep level stays put while those edges move, so its depth changes by that edge's shift.", "The level (+2/0) takes more than one electron at once, but there the charge +1 lies 0.10 eV higher, so near that a negative U isn't shown.", "At a charge of +2, one As atom nearby moves 1.0 Å away from the site, and then has 2 Se at 2.38 Å and 1 As at 2.65 Å. At a charge of 0, its nearest As (at first 2.33 Å away) moves about 0.75 Å inwards, and its nearest Ag (at first 2.63 Å away) moves about 0.4 Å inwards.", "At a charge of +2 the defect can capture an electron from the conduction-band bottom, which frees 1.80 eV. The atoms then move, by 8.4 amu^½ Å in mass-weighted distance, and give 0.50 eV to phonons, so the emission peaks at 1.30 eV. Of that relaxation, 0.04 eV is the correction for the cell's size, mostly for the ions' polarisation beyond it. The motion and its forces are only those within the cell. By the forces that set off that motion, the phonons' mean energy is 15 meV, and so the Huang–Rhys factor is 32. That makes the band 0.21 eV wide at half its height in the cold, and 0.38 eV at 300 K. The two states' parabolas cross 0.85 eV up, which is the classical barrier to capture without light. Any error in HSE06's gap passes into these energies. This capture is at the level (+2/+1), 0.34 eV above the valence-band top and 1.80 eV below the conduction-band bottom. That isn't among the levels above, since the state at a charge of +1 misses being stable by 0.10 eV where it comes nearest. In that state, with one unpaired electron and 50% of the atoms' spin on one As, its nearest As (at first 2.33 Å away) moves about 0.25 Å outwards, and its nearest Ag (at first 2.63 Å away) moves about 0.55 Å outwards. Stiff modes rule the phonons' mean energy, so the Huang–Rhys factor is a lower bound. In our tests in GaN, this method's emission peaks were 0.15 to 0.9 eV too low.", "No run was made at a negative charge, since the search stops where PBEsol shows no level of the defect's own for more electrons, so such a state isn't ruled out. That near the valence-band top, and at so high a charge, (+2/0) may not lie in the gap at all, given the error of the correction for the cell's size.", "The level (+2/0) lies inside r²SCAN's own valence band, and would leave the gap if it moved with that edge to HSE06's. Only the nearest neighbours are listed, so longer bonds may be left out."]}, "run_times": {"this_property": ["Our DFT code, r²SCAN single point, 2 runs (48 atoms): 16 s (12 k-points) and 36 s (32 k-points) on 16 vCPUs (Intel Xeon).", "Our DFT code, r²SCAN single point with band energies, 4 runs (48 atoms): from 36 s (18 k-points, bands at 4 k-points) to 1.9 min (12 k-points, bands at 43 k-points) on 16 vCPUs, summing to 4.4 min.", "Our DFT code, HSE06 single point with band energies (48 atoms, 4 k-points, bands at 3 k-points): 3.0 h on 32 vCPUs (Intel Xeon).", "Our DFT code, r²SCAN DFPT Γ-point phonons, permittivity and Born charges with their ground state (48 atoms, 12 k-points, further k-points of its own for the field's response): 9.8 min on 16 vCPUs (Intel Xeon).", "pydefect, finite-size charge corrections, 15 runs: 1 to 10 s each on 4 vCPUs (AMD EPYC), summing to 62 s.", "Its runs, timed or not, include those on the perfect crystal, and any on an element, but not those behind its hull of competing phases."]}}